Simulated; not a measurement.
{"formula": "GeS2", "space_group": "P2_1/c", "property": "relaxed structure and ground state", "method": {"name": "rev-vdW-DF2", "program": "VASP 6.6.1", "in_general": "The crystal is relaxed with density functional theory in VASP, a plane-wave PAW code, using rev-vdW-DF2, a nonlocal van der Waals functional, with spin. DFT starts from a learned potential's guess (PET-MAD or PET-OMat) where that lies near the starting structure, and from the starting structure too where the guess goes far. A few collinear magnetic orders are tried wherever a moment survives, and the relaxation keeps the starting symmetry unless such an order lowers it. All this is at 0 K, for perfectly ordered crystals, without zero-point energy, spin–orbit coupling or a Hubbard U. VASP gives the energies, forces and stresses, and our own optimiser moves the atoms and the cell, with the stress corrected for the finite cutoff."}, "values": {"volume_Å3_per_atom": 25.85, "density_g_per_cm3": 2.93, "formation_energy_eV_per_atom": -0.331, "band_gap_eV": 2.17, "least_direct_gap_eV": 2.17, "magnetic_order": "none"}, "structure": {"cell": {"a": 6.748, "b": 16.219, "c": 11.337, "beta": 90.93}, "sites": [["Ge", "4e", 0.1559, 0.1535, 0.2775], ["Ge", "4e", 0.1771, 0.6914, 0.7755], ["Ge", "4e", 0.3259, 0.1494, 0.7214], ["Ge", "4e", 0.3413, 0.5016, 0.701], ["S", "4e", 0.0698, 0.168, 0.5976], ["S", "4e", 0.1728, 0.6773, 0.2134], ["S", "4e", 0.1778, 0.609, 0.6169], ["S", "4e", 0.2218, 0.0366, 0.378], ["S", "4e", 0.2702, 0.114, 0.1], ["S", "4e", 0.3315, 0.2441, 0.8646], ["S", "4e", 0.3292, 0.0235, 0.8046], ["S", "4e", 0.4225, 0.6631, 0.9043]], "relaxed_in": "rev-vdW-DF2", "starting_structure": "a measured one from the Crystallography Open Database", "before_relaxation": {"space_group": "P2_1/c", "cell": {"a": 6.72, "b": 16.101, "c": 11.436, "beta": 90.88}, "sites": [["Ge", "4e", 0.157, 0.1531, 0.2787], ["Ge", "4e", 0.1734, 0.6927, 0.7777], ["Ge", "4e", 0.3286, 0.1514, 0.7202], ["Ge", "4e", 0.3396, 0.5026, 0.7057], ["S", "4e", 0.0728, 0.1681, 0.6], ["S", "4e", 0.1687, 0.6773, 0.2141], ["S", "4e", 0.1767, 0.6091, 0.6236], ["S", "4e", 0.221, 0.037, 0.3774], ["S", "4e", 0.2708, 0.1126, 0.1067], ["S", "4e", 0.3274, 0.2436, 0.8631], ["S", "4e", 0.3339, 0.0255, 0.7989], ["S", "4e", 0.4211, 0.6684, 0.902]]}}, "measured": ["Measured at an unlisted temperature: a = 6.720 Å, b = 16.101 Å, c = 11.436 Å and β = 90.88° (Dittmar and Schäfer, Acta Crystallographica B 31, 2060, 1975; COD 2106673). The relaxed volume is 0.3% larger. In the measured cell, the relaxed fractional coordinates put every atom within 0.09 Å of its measured place."], "notes_on_the_results": {"notes": ["Relaxed GeS₂: space group P2_1/c, 48 atoms in the primitive cell, 25.85 Å³ per atom, 2.93 g/cm³", "Neighbours: Ge1, Ge2, Ge3 and Ge4 have 4 S at 2.23 to 2.26 Å [GeS₄ tetrahedron, angles 96 to 116°]. S1, S2, S3, S4, S5, S6, S7 and S8 have 2 Ge at 2.23 to 2.26 Å (81 to 101° apart). The shortest Ge–Ge distance is 2.95 Å.", "The strongest bonds, judged by their lengths, form layers, and the shortest contact between those is S–S at 3.43 Å.", "DFT ends in this structure both from the starting structure and from a learned potential's guess.", "Formation energy: −0.331 eV per atom, from Ge (space group Fd-3m) and orthorhombic S₈ (space group Fddd).", "Magnetism: no moments survive from a start with parallel spins.", "Band gap (rev-vdW-DF2): 2.17 eV, direct, at Γ."]}, "run_times": {"this_calculation": ["The learned potential PET-MAD, first guess at the structure, which DFT may not use (48 atoms): 14 s on 4 vCPUs (Intel Xeon).", "VASP, rev-vdW-DF2 single point, 2 runs (48 atoms, spin-polarised, light settings): 4.3 min (4 k-points) and 5.5 min (6 k-points) on 32 vCPUs (Intel Xeon).", "The learned potential PET-OMat, finite-difference Hessian to precondition DFT's relaxation, 4 runs (48 atoms): 15 to 32 s each on 4 vCPUs (AMD EPYC), summing to 88 s.", "VASP, rev-vdW-DF2 relaxation, 4 runs (48 atoms): from 15 min (4 k-points, 6 steps) to 44 min (24 k-points, 5 steps) on 32 vCPUs, summing to 1.7 h.", "VASP, rev-vdW-DF2 single point with band energies (48 atoms, 8 k-points, bands at 39 k-points): 23 min on 32 vCPUs (Intel Xeon).", "Together these used 71 vCPU-hours."]}}